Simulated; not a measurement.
{"material": "Nb₃Ir on O-terminated diamond(001)", "family": "contacts to diamond", "design": {"semiconductor": "diamond", "face": "(001)", "contact": "Nb3Ir", "termination": "O"}, "name": "Nb₃Ir on O-terminated diamond(001)", "semiconductor": "diamond", "semiconductor_face": "(001)", "contact": "Nb3Ir", "contact_structure": "relaxed from COD 4124664", "contact_space_group": "Pm-3n", "spin": "none, so any magnetic order is left out", "terminating_element": "O", "segregated_element": null, "method": "Periodic cells of alternating semiconductor and contact, each with two interfaces and its own orientation of the contact, which takes the strain. The learned potential PET-MAD chose each cell's endings and arrangement. Our DFT code then relaxed all but the semiconductor's middle in r²SCAN (PAW, 480 eV). A barrier joins r²SCAN's Fermi level to the bulk's HSE06 band edges through the electrostatic potential in that middle, with spin–orbit coupling in the valence edge. It and the interface energy are means of the cell's two interfaces. The interface energy is against the bulk semiconductor and the strained contact, whose strain energy is the learned potential's, at the chemical potentials given, which are in the middle of any range that is left free, and against the pure element for any added atoms. That with no reservoir has each cell at the potentials that favour it least, of those that the two crystals allow. A relaxation has settled once its forces are under 0.12 eV/Å and the next step promises under 0.03 eV, or once they are under 0.35 eV/Å and two steps have gained under 0.03 eV.", "check_against_measurements": {"summary": "This method failed its comparison with measurements on such contacts. Against published hole barriers of 38 contacts on bare or terminated diamond, it was 0.62 eV off (root mean square), and 0.31 eV too high on average. The difference between two contacts or terminations was 0.66 eV off, which ties with the 0.67 eV of predicting none. Compounds and interface energies are unchecked. That comparison came before terminated faces were made to keep their order, and a rerun of most of those cases was no better. The calculated gap is 5.30 eV, against a measured 5.47 (as quoted by Baumann and Nemanich, Journal of Applied Physics 83, 2072, 1998). So these values are this method's, and aren't known to be a real contact's.", "properties": {}}, "notes": ["with one cell, the barrier is that of the arrangement found, and another search could give a different one", "the interface energy includes the added atoms' binding, against their own gas or crystal, so it can be negative", "every interface is clean and at 0 K; the search lets the outer 3 to 4 Å of each crystal mix, which for a reactive metal can take up most or all of the contact, as that may be only 11 Å thick", "the search is short and can miss the lowest arrangement, and the barriers have no image lowering or band bending", "the k-mesh is shifted to leave out the zone's centre, so states at a band's very edge aren't sampled; a negative barrier means that the Fermi level lies in the band, and its size is rough", "VASP supplied the band edges' small steps from the k-mesh to the true extrema, and the spin–orbit shift", "each face has one terminating atom for each of its outer atoms, and the search favoured arrangements that keep that layer on it under the contact"], "electron_barrier_eV": 3.54, "hole_barrier_eV": 1.76, "hse06_band_gap_eV": 5.3, "interface_energy_J_per_m2": -3.6, "interface_energy_with_no_reservoir_J_per_m2": -3.32, "values_are": "means over the cells", "cells_without_a_result": 0, "barrier_standard_error_eV": 0.52, "barrier_standard_error_is": "from the 0.52 eV by which such a contact's cells usually scatter", "chemical_potentials_against_the_elements_eV": {"C": 0.0, "Nb": -0.33, "Ir": -0.98}, "cells": [{"contact_face": "(110)", "contact_strains_percent": [3.7, -2.2], "area_angstrom2": 38.0, "formula": "C132Ir6Nb22O12", "electron_barrier_eV": 3.54, "hole_barrier_eV": 1.76, "interface_energy_J_per_m2": -3.6, "rough_electron_barriers_at_the_semiconductors_upper_and_lower_faces_from_the_field_in_its_middle_eV": [3.48, 3.59], "k_mesh": [6, 4, 1], "largest_force_eV_per_angstrom": 0.34, "relaxation_settled": true, "thickest_mixed_layer_angstrom": 0.0, "contact_atoms": 28, "contact_atoms_over_3.6_angstrom_from_the_semiconductors": 20, "structure_from_the_learned_potential": {"lattice_angstrom": [[5.035, 0.0, 0.0], [0.0, 7.553, 0.0], [0.78, 0.041, 34.872]], "species": ["Nb", "Nb", "Ir", "Ir", "Nb", "Nb", "Nb", "Nb", "O", "O", "O", "O", "O", "O", "C", "C", "C", "C", "C", "C", "C", "C", "C", "C", "C", "C", "C", "C", "C", "C", "C", "C", "C", "C", "C", "C", "C", "C", "C", "C", "C", "C", "C", "C", "C", "C", "C", "C", "C", "C", "C", "C", "C", "C", "C", "C", "C", "C", "C", "C", "C", "C", "C", "C", "C", "C", "C", "C", "C", "C", "C", "C", "C", "C", "C", "C", "C", "C", "C", "C", "C", "C", "C", "C", "C", "C", "C", "C", "C", "C", "C", "C", "C", "C", "C", "C", "C", "C", "C", "C", "C", "C", "C", "C", "C", "C", "C", "C", "C", "C", "C", "C", "C", "C", "C", "C", "C", "C", "C", "C", "C", "C", "C", "C", "C", "C", "C", "C", "C", "C", "C", "C", "C", "C", "C", "C", "C", "C", "C", "C", "C", "C", "C", "C", "C", "C", "O", "O", "O", "O", "O", "O", "Nb", "Nb", "Nb", "Nb", "Nb", "Nb", "Ir", "Ir", "Nb", "Nb", "Nb", "Nb", "Nb", "Nb", "Ir", "Ir", "Nb", "Nb", "Nb", "Nb"], "cartesian_positions_angstrom": [[4.23, 3.994, -13.82], [1.733, 6.022, -13.806], [4.232, 6.941, -13.054], [1.713, 3.085, -13.045], [4.372, 2.009, -11.721], [1.884, 0.408, -11.717], [0.197, 5.065, -11.388], [2.695, 4.955, -11.272], [0.915, 1.396, -10.267], [4.005, 3.686, -10.216], [3.919, 6.218, -10.149], [1.371, 6.368, -10.146], [3.492, 1.196, -10.075], [1.392, 3.859, -10.051], [0.724, 1.284, -8.903], [4.272, 3.756, -8.836], [4.258, 6.285, -8.83], [4.11, 1.24, -8.826], [0.868, 6.319, -8.815], [0.874, 3.8, -8.786], [1.171, 0.024, -8.044], [1.165, 2.518, -8.027], [3.882, 5.031, -8.025], [3.845, 7.547, -8.011], [3.845, 2.515, -8.018], [1.198, 5.055, -7.986], [2.512, 0.01, -7.206], [2.51, 2.518, -7.208], [2.531, 5.035, -7.194], [5.031, 0.016, -7.045], [5.029, 2.516, -7.04], [0.011, 5.041, -7.028], [2.52, 3.775, -6.274], [2.521, 1.266, -6.278], [2.517, 6.301, -6.281], [-0.001, 6.305, -6.182], [5.033, 1.265, -6.178], [0.003, 3.778, -6.176], [1.273, 1.258, -5.341], [3.764, 3.776, -5.337], [3.762, 6.303, -5.34], [1.275, 3.779, -5.336], [1.272, 6.3, -5.343], [3.763, 1.259, -5.336], [3.765, 5.039, -4.452], [1.27, 5.043, -4.452], [1.273, 0.001, -4.449], [3.764, 7.555, -4.448], [1.272, 2.519, -4.451], [3.765, 2.519, -4.45], [2.518, 0.0, -3.561], [2.518, 2.518, -3.561], [2.518, 5.036, -3.561], [0.0, 0.0, -3.561], [0.0, 2.518, -3.561], [0.0, 5.036, -3.561], [2.518, 1.259, -2.67], [2.518, 3.777, -2.67], [2.518, 6.294, -2.67], [0.0, 1.259, -2.67], [0.0, 3.777, -2.67], [5.036, 6.294, -2.67], [3.777, 6.294, -1.78], [3.777, 1.259, -1.78], [3.777, 3.777, -1.78], [1.259, 6.294, -1.78], [1.259, 1.259, -1.78], [1.259, 3.777, -1.78], [3.777, 7.553, -0.89], [3.777, 2.518, -0.89], [3.777, 5.036, -0.89], [1.259, 7.553, -0.89], [1.259, 2.518, -0.89], [1.259, 5.036, -0.89], [0.0, 5.036, 0.0], [0.0, 0.0, 0.0], [0.0, 2.518, 0.0], [2.518, 5.036, 0.0], [2.518, 0.0, 0.0], [2.518, 2.518, 0.0], [0.0, 6.294, 0.89], [0.0, 1.259, 0.89], [0.0, 3.777, 0.89], [2.518, 6.294, 0.89], [2.518, 1.259, 0.89], [2.518, 3.777, 0.89], [1.259, 3.777, 1.78], [1.259, 6.294, 1.78], [1.259, 1.259, 1.78], [3.777, 3.777, 1.78], [3.777, 6.294, 1.78], [3.777, 1.259, 1.78], [1.259, 5.036, 2.67], [1.259, 7.553, 2.67], [1.259, 2.518, 2.67], [3.777, 5.036, 2.67], [3.777, 7.553, 2.67], [3.777, 2.518, 2.67], [2.518, 2.518, 3.561], [2.518, 5.036, 3.561], [2.518, 0.0, 3.561], [5.036, 2.518, 3.561], [5.036, 5.036, 3.561], [5.036, 0.0, 3.561], [0.001, 6.295, 4.443], [5.04, 1.259, 4.441], [0.001, 3.775, 4.444], [2.518, 1.259, 4.452], [2.518, 6.294, 4.454], [2.52, 3.776, 4.454], [3.79, 6.3, 5.336], [1.246, 1.254, 5.338], [3.791, 3.771, 5.34], [3.794, 1.255, 5.332], [1.246, 3.777, 5.338], [1.246, 6.301, 5.339], [3.791, 5.037, 6.219], [3.791, 0.005, 6.228], [3.792, 2.506, 6.225], [1.242, 5.039, 6.222], [1.245, 0.004, 6.232], [1.246, 2.512, 6.222], [2.518, 2.517, 7.065], [2.519, 0.008, 7.072], [2.517, 5.036, 7.06], [5.034, 5.038, 7.159], [5.033, 7.563, 7.17], [0.002, 2.523, 7.165], [2.517, 6.306, 7.916], [2.52, 3.767, 7.917], [2.523, 1.264, 7.94], [0.002, 3.777, 8.087], [0.004, 6.302, 8.082], [0.004, 1.265, 8.104], [3.695, 3.772, 8.895], [3.696, 6.315, 8.892], [1.342, 6.31, 8.896], [1.344, 3.772, 8.896], [3.699, 1.261, 8.929], [1.343, 1.261, 8.928], [3.338, 5.05, 9.654], [1.707, 5.048, 9.658], [3.349, 2.516, 9.746], [3.34, 7.557, 9.753], [1.689, 2.516, 9.746], [1.697, 7.554, 9.752], [3.742, 5.02, 10.961], [1.299, 5.023, 10.964], [3.778, 7.542, 11.069], [1.253, 7.545, 11.068], [3.748, 2.55, 11.074], [1.291, 2.548, 11.075], [5.035, 6.157, 12.052], [2.518, 3.903, 12.204], [3.769, 1.252, 12.752], [1.263, 1.254, 12.75], [5.033, 4.154, 14.033], [2.516, 5.971, 14.044], [5.028, 6.995, 14.75], [2.514, 3.076, 14.809], [5.03, 2.178, 15.631], [2.513, 0.354, 15.629], [1.259, 5.047, 16.568], [3.775, 5.04, 16.572], [5.031, 0.329, 17.474], [2.513, 2.211, 17.492], [5.033, 3.14, 18.353], [2.514, 6.948, 18.353], [5.027, 6.002, 19.304], [2.504, 4.099, 19.313], [1.281, 1.269, 20.275], [3.795, 1.278, 20.271]]}, "structure_relaxed_in_r2scan": {"lattice_angstrom": [[5.035, 0.0, 0.0], [0.0, 7.553, 0.0], [0.815, 0.02, 34.9]], "species": ["Nb", "Nb", "Ir", "Ir", "Nb", "Nb", "Nb", "Nb", "O", "O", "O", "O", "O", "O", "C", "C", "C", "C", "C", "C", "C", "C", "C", "C", "C", "C", "C", "C", "C", "C", "C", "C", "C", "C", "C", "C", "C", "C", "C", "C", "C", "C", "C", "C", "C", "C", "C", "C", "C", "C", "C", "C", "C", "C", "C", "C", "C", "C", "C", "C", "C", "C", "C", "C", "C", "C", "C", "C", "C", "C", "C", "C", "C", "C", "C", "C", "C", "C", "C", "C", "C", "C", "C", "C", "C", "C", "C", "C", "C", "C", "C", "C", "C", "C", "C", "C", "C", "C", "C", "C", "C", "C", "C", "C", "C", "C", "C", "C", "C", "C", "C", "C", "C", "C", "C", "C", "C", "C", "C", "C", "C", "C", "C", "C", "C", "C", "C", "C", "C", "C", "C", "C", "C", "C", "C", "C", "C", "C", "C", "C", "C", "C", "C", "C", "C", "C", "O", "O", "O", "O", "O", "O", "Nb", "Nb", "Nb", "Nb", "Nb", "Nb", "Ir", "Ir", "Nb", "Nb", "Nb", "Nb", "Nb", "Nb", "Ir", "Ir", "Nb", "Nb", "Nb", "Nb"], "cartesian_positions_angstrom": [[4.232, 3.963, -13.839], [1.74, 6.025, -13.829], [4.25, 6.924, -13.072], [1.725, 3.085, -13.06], [4.374, 1.986, -11.735], [1.884, 0.43, -11.731], [0.167, 5.083, -11.425], [2.677, 4.919, -11.33], [0.917, 1.419, -10.273], [3.998, 3.681, -10.227], [3.893, 6.2, -10.146], [1.351, 6.376, -10.161], [3.506, 1.182, -10.078], [1.379, 3.877, -10.056], [0.726, 1.283, -8.911], [4.263, 3.752, -8.849], [4.246, 6.276, -8.834], [4.119, 1.234, -8.83], [0.854, 6.318, -8.831], [0.865, 3.797, -8.797], [1.172, 0.019, -8.057], [1.166, 2.515, -8.035], [3.875, 5.024, -8.03], [3.843, 7.54, -8.012], [3.841, 2.513, -8.024], [1.194, 5.049, -7.998], [2.509, 0.0, -7.212], [2.506, 2.521, -7.213], [2.526, 5.037, -7.205], [5.036, 0.005, -7.046], [5.032, 2.516, -7.041], [0.006, 5.036, -7.031], [2.511, 3.778, -6.279], [2.514, 1.263, -6.287], [2.517, 6.295, -6.283], [-0.0, 6.299, -6.185], [5.035, 1.259, -6.188], [0.003, 3.774, -6.178], [1.27, 1.255, -5.343], [3.762, 3.772, -5.342], [3.765, 6.3, -5.345], [1.269, 3.771, -5.336], [1.27, 6.293, -5.342], [3.762, 1.255, -5.347], [3.761, 5.038, -4.454], [1.272, 5.034, -4.45], [1.271, -0.001, -4.45], [3.765, 7.552, -4.451], [1.271, 2.513, -4.45], [3.764, 2.512, -4.452], [2.518, 0.0, -3.561], [2.518, 2.518, -3.561], [2.518, 5.036, -3.561], [0.0, 0.0, -3.561], [0.0, 2.518, -3.561], [0.0, 5.036, -3.561], [2.518, 1.259, -2.67], [2.518, 3.777, -2.67], [2.518, 6.294, -2.67], [0.0, 1.259, -2.67], [0.0, 3.777, -2.67], [5.036, 6.294, -2.67], [3.777, 6.294, -1.78], [3.777, 1.259, -1.78], [3.777, 3.777, -1.78], [1.259, 6.294, -1.78], [1.259, 1.259, -1.78], [1.259, 3.777, -1.78], [3.777, 7.553, -0.89], [3.777, 2.518, -0.89], [3.777, 5.036, -0.89], [1.259, 7.553, -0.89], [1.259, 2.518, -0.89], [1.259, 5.036, -0.89], [0.0, 5.036, 0.0], [0.0, 0.0, 0.0], [0.0, 2.518, 0.0], [2.518, 5.036, 0.0], [2.518, 0.0, 0.0], [2.518, 2.518, 0.0], [0.0, 6.294, 0.89], [0.0, 1.259, 0.89], [0.0, 3.777, 0.89], [2.518, 6.294, 0.89], [2.518, 1.259, 0.89], [2.518, 3.777, 0.89], [1.259, 3.777, 1.78], [1.259, 6.294, 1.78], [1.259, 1.259, 1.78], [3.777, 3.777, 1.78], [3.777, 6.294, 1.78], [3.777, 1.259, 1.78], [1.259, 5.036, 2.67], [1.259, 7.553, 2.67], [1.259, 2.518, 2.67], [3.777, 5.036, 2.67], [3.777, 7.553, 2.67], [3.777, 2.518, 2.67], [2.518, 2.518, 3.561], [2.518, 5.036, 3.561], [2.518, 0.0, 3.561], [5.036, 2.518, 3.561], [5.036, 5.036, 3.561], [5.036, 0.0, 3.561], [0.0, 6.295, 4.447], [5.038, 1.258, 4.443], [0.0, 3.775, 4.445], [2.519, 1.259, 4.454], [2.52, 6.294, 4.457], [2.519, 3.775, 4.455], [3.79, 6.298, 5.345], [1.246, 1.254, 5.339], [3.79, 3.772, 5.343], [3.793, 1.256, 5.337], [1.247, 3.775, 5.341], [1.247, 6.296, 5.341], [3.792, 5.034, 6.229], [3.792, 0.006, 6.234], [3.792, 2.508, 6.233], [1.248, 5.035, 6.229], [1.248, 0.003, 6.233], [1.248, 2.51, 6.228], [2.518, 2.516, 7.074], [2.521, 0.006, 7.068], [2.52, 5.033, 7.068], [5.036, 5.036, 7.173], [5.037, 7.563, 7.176], [0.002, 2.517, 7.177], [2.522, 6.308, 7.914], [2.522, 3.766, 7.922], [2.524, 1.255, 7.941], [0.005, 3.771, 8.1], [0.006, 6.307, 8.089], [0.006, 1.259, 8.117], [3.7, 3.767, 8.902], [3.702, 6.311, 8.9], [1.344, 6.308, 8.901], [1.344, 3.769, 8.901], [3.707, 1.256, 8.934], [1.341, 1.257, 8.934], [3.34, 5.046, 9.665], [1.71, 5.044, 9.667], [3.345, 2.509, 9.752], [3.35, 7.553, 9.758], [1.7, 2.511, 9.751], [1.695, 7.553, 9.757], [3.735, 5.034, 10.975], [1.307, 5.035, 10.974], [3.797, 7.539, 11.062], [1.248, 7.539, 11.062], [3.735, 2.541, 11.073], [1.31, 2.541, 11.073], [5.039, 6.14, 12.071], [2.519, 3.928, 12.276], [3.79, 1.252, 12.762], [1.258, 1.249, 12.764], [5.039, 4.101, 13.983], [2.52, 5.964, 14.032], [5.039, 6.927, 14.782], [2.524, 3.088, 14.843], [5.037, 2.115, 15.629], [2.521, 0.374, 15.625], [1.264, 5.015, 16.573], [3.782, 5.017, 16.574], [5.039, 0.294, 17.451], [2.518, 2.201, 17.484], [5.038, 3.122, 18.368], [2.524, 6.916, 18.365], [5.044, 5.958, 19.283], [2.517, 4.085, 19.298], [1.281, 1.226, 20.197], [3.796, 1.257, 20.196]]}}], "notes_on_the_results": {"notes": ["the search could add or remove atoms at the chemical potentials given, as if from a reservoir, and the interface energy includes what that gained; had the two crystals been their only source, with pure elements left over, the same cells would give −3.32 J/m², or less if those elements reacted in turn"]}, "run_times": ["structure search with the learned potential PET-MAD, 2 runs (116 to 172 atoms): 675 to 937 s each on 16 vCPUs (Intel Xeon).", "r²SCAN relaxation in our DFT code (172 atoms): 247 s on 16 vCPUs (AMD EPYC).", "r²SCAN single point in our DFT code (172 atoms): 522 s on 16 vCPUs (AMD EPYC)."]}